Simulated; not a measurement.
{"formula": "Rb3H2I", "space_group": "P-3m1", "property": "refractive index and optical absorption", "method": {"name": "r²SCAN+rVV10 by independent particles, moved to HSE06's gap, without excitons, local fields, phonons or spin–orbit coupling", "program": "dft", "known_error": "In our tests on 54 crystals with direct gaps over 1.2 eV, it missed the refractive index measured below the gap by 3% on average, while Abbe numbers were about a quarter too high, and absorption near the edge was often only half the measured."}, "notes": ["The onsets rest on HSE06's gap, which is too narrow in such halides, and leave out excitons, which lower a real edge and so take back part of that error. In our tests on five, that gap lay from 1.5 eV under the measured edge of absorption to 0.3 above it.", "The remaining notes are on the crystal's structure and ground state.", "The gap in r²SCAN+rVV10 is typically 20 to 30% too narrow, by our tests."], "structure": {"cell": {"a": 4.548, "c": 11.218}, "sites": [["Rb", "1a", 0, 0, 0], ["Rb", "2d", "1/3", "2/3", 0.2858], ["H", "2d", "1/3", "2/3", 0.8575], ["I", "1b", 0, 0, 0.5]], "relaxed_in": "r²SCAN+rVV10", "starting_structure": "a calculated one from the Open Quantum Materials Database"}, "values": {"refractive_index_at_long_wavelengths": 1.67, "electronic_permittivity": 2.78, "refractive_index_at_589_nm": 1.71, "refractive_index_at_589_nm_by_polarisation": {"across c": 1.7, "along c": 1.73}, "birefringence_at_long_wavelengths": 0.024, "birefringence_at_589_nm": 0.028, "abbe_number": 21, "onset_of_direct_absorption_at_1_per_μm_eV": 4.27, "onset_above_band_gap_eV": 0.03, "onset_of_direct_absorption_at_10_per_μm_eV": 4.46, "direct_absorption_at_589_nm_per_μm": 0, "efficiency_of_an_ideal_solar_cell_0.5_μm_thick_by_direct_absorption_percent": 0.0}, "ground_state": {"method": "r²SCAN+rVV10", "program": "dft", "energy_above_hull_meV_per_atom": 40, "magnetic_order": "none"}, "notes_on_the_results": {"notes": ["Every transition is moved up by 0.65 eV, which makes the least direct gap 4.24 eV, as in HSE06. That is also its band gap.", "The transition across r²SCAN+rVV10's least direct gap, at Γ, is allowed: its Kane energy 2|p|²/m is 2.43 eV, as a mean over polarisations (0.00 across c and 7.3 along c).", "The polarisations' onsets lie close together: their spread, from where one reaches 1 per μm to where all do, is 0.07 eV.", "Up to 11 eV, the mean ε₂, smoothed by 0.1 eV, has 6 peaks, of which the lowest in energy and the most prominent are 2.0 at 5.1 eV, 2.9 at 6.2 eV, 3.0 at 6.9 eV and 3.0 at 8.7 eV."]}, "run_times": {"this_property": ["HSE06 single point with band energies (6 atoms, 36 k-points, bands at 5 k-points): 14 s on 16 vCPUs (Intel Xeon).", "r²SCAN+rVV10 single point with independent-particle optics (6 atoms, 72 k-points, 59 bands, k·p interpolation between the k-points): 31 s on 4 vCPUs (Intel Xeon).", "r²SCAN+rVV10 single point with independent-particle optics (6 atoms, 72 k-points, 1 k-point for the optics, 17 empty bands): 17 s on 4 vCPUs (Intel Xeon).", "Together these used 6.9 vCPU-minutes."]}}